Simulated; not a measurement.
{"material": "GdSi on AlSb(001)", "family": "semiconductors under one contact", "design": {"semiconductor": "AlSb", "face": "(001)", "contact": "GdSi"}, "name": "GdSi on AlSb(001)", "semiconductor": "AlSb", "semiconductor_face": "(001)", "contact": "GdSi", "contact_structure": "FeB type", "contact_space_group": "Pnma", "spin": "none, so any magnetic order is left out", "terminating_element": null, "segregated_element": null, "method": "Periodic cells of alternating semiconductor and contact, each with two interfaces and its own orientation of the contact, which takes the strain. The learned potential PET-MAD chose each cell's endings and arrangement. Our DFT code then relaxed all but the semiconductor's middle in r²SCAN (PAW, 480 eV). A barrier joins r²SCAN's Fermi level to the bulk's HSE06 band edges through the electrostatic potential in that middle, with spin–orbit coupling in the valence edge. It and the interface energy are means of the cell's two interfaces. The interface energy is against the bulk semiconductor and the strained contact, whose strain energy is the learned potential's, at the chemical potentials given, which are in the middle of any range that is left free, and against the pure element for any added atoms. That with no reservoir has each cell at the potentials that favour it least, of those that the two crystals allow. A relaxation has settled once its forces are under 0.12 eV/Å and the next step promises under 0.03 eV, or once they are under 0.35 eV/Å and two steps have gained under 0.03 eV.", "check_against_measurements": {"summary": "The calculated electron barriers were compared with 84 published values, for cleanly laid metals and a few silicides on 16 semiconductors, and their difference between two semiconductors under one contact was 0.42 eV off (root mean square), or 0.38 eV without two partly finished cases. Diamond, SiC, GaN and ZnO were then set aside, as their barriers had been 0.6 to 1.2 eV off in separate checks of changing the contact, and on the other eleven it was 0.30 eV off, against 0.58 eV for predicting none, with barriers that were 0.16 eV too low on average, and nearly 0.4 eV on ZnS, ZnTe and CdTe. The difference between two contacts on one III–V crystal was worse than predicting none, and so was that between two nitrides or other such compounds on Si or Ge. On Ge, counting a later comparison, six of the seven contacts that were calculated under 0.35 eV measure 0.49 to 0.60. The ordered alloys, InAs, GaSb, AlSb, AlP, BP, BAs, BeTe, CdSe, the polar faces of CdS, compound contacts on any of these but Si and Ge, hole barriers, interface energies and the effect of changing the face are unchecked.", "properties": {"electron barrier": {"bar": "missed, with an error in a change of 0.42 eV, against a bar of 0.40 and 1.50 for predicting no change, once two partly finished cases are counted", "least_change_taken_as_resolved": "0.45 eV"}}, "failed": {"a barrier's change between two contacts on one III–V crystal": "an error in a change of 0.22 eV, against a bar of 0.40 and 0.17 for predicting no change", "a barrier's change between two nitrides or other such compounds on Si or Ge": "an error in a change of 0.36 eV, against a bar of 0.40 and 0.26 for predicting no change"}}, "known_limit": "Where our DFT code holds a lanthanide's 4f shell in the core, it uses pslibrary's PAW files with an added f projector. That projector was set by agreement with VASP, so a repeat in VASP isn't wholly independent.", "notes": ["the 4f electrons of Gd are held in the core, as for a trivalent atom", "every interface is clean and at 0 K; the search lets the outer 3 to 4 Å of each crystal mix, which for a reactive metal can take up most or all of the contact, as that may be only 11 Å thick", "the search is short and can miss the lowest arrangement, and the barriers have no image lowering or band bending", "the k-mesh is shifted to leave out the zone's centre, so states at a band's very edge aren't sampled; a negative barrier means that the Fermi level lies in the band, and its size is rough", "VASP supplied the band edges' small steps from the k-mesh to the true extrema, and the spin–orbit shift", "the learned potential was given Y in place of Gd"], "caution": "Some of these results are doubtful; see the notes after them.", "electron_barrier_eV": 0.81, "hole_barrier_eV": 0.76, "hse06_band_gap_eV": 1.57, "interface_energy_J_per_m2": 0.26, "interface_energy_with_no_reservoir_J_per_m2": 1.09, "values_are": "means over the cells", "cells_without_a_result": 0, "barrier_standard_error_eV": 0.14, "barrier_standard_error_is": "from the 0.14 eV by which such a contact's cells usually scatter", "chemical_potentials_against_the_elements_eV": {"Al": -0.27, "Sb": -0.27, "Gd": -0.91, "Si": -0.91}, "cells": [{"contact_face": "(100)", "contact_strains_percent": [1.9, 1.3], "area_angstrom2": 114.6, "formula": "Al48Gd51Sb55Si40", "electron_barrier_eV": 0.81, "hole_barrier_eV": 0.76, "interface_energy_J_per_m2": 0.26, "rough_electron_barriers_at_the_semiconductors_upper_and_lower_faces_from_the_field_in_its_middle_eV": [0.87, 0.75], "k_mesh": [4, 2, 1], "largest_force_eV_per_angstrom": 0.239, "relaxation_settled": true, "thickest_mixed_layer_angstrom": 4.0, "contact_atoms": 91, "contact_atoms_over_3.6_angstrom_from_the_semiconductors": 66, "structure_from_the_learned_potential": {"lattice_angstrom": [[4.37, 8.74, 0.0], [-8.74, 8.74, 0.0], [-1.301, -2.502, 44.948]], "species": ["Si", "Si", "Si", "Si", "Si", "Si", "Si", "Si", "Si", "Si", "Gd", "Gd", "Gd", "Gd", "Gd", "Gd", "Gd", "Gd", "Gd", "Gd", "Sb", "Sb", "Sb", "Sb", "Sb", "Sb", "Al", "Al", "Al", "Al", "Al", "Al", "Sb", "Sb", "Sb", "Sb", "Sb", "Sb", "Al", "Al", "Al", "Al", "Al", "Al", "Sb", "Sb", "Sb", "Sb", "Sb", "Sb", "Al", "Al", "Al", "Al", "Al", "Al", "Sb", "Sb", "Sb", "Sb", "Sb", "Sb", "Al", "Al", "Al", "Al", "Al", "Al", "Sb", "Sb", "Sb", "Sb", "Sb", "Sb", "Al", "Al", "Al", "Al", "Al", "Al", "Sb", "Sb", "Sb", "Sb", "Sb", "Sb", "Al", "Al", "Al", "Al", "Al", "Al", "Sb", "Sb", "Sb", "Sb", "Sb", "Sb", "Al", "Al", "Al", "Al", "Al", "Al", "Sb", "Sb", "Sb", "Sb", "Sb", "Sb", "Al", "Al", "Al", "Al", "Gd", "Sb", "Sb", "Gd", "Sb", "Sb", "Sb", "Al", "Sb", "Sb", "Gd", "Gd", "Gd", "Gd", "Al", "Gd", "Gd", "Gd", "Gd", "Gd", "Si", "Si", "Si", "Si", "Si", "Si", "Si", "Si", "Si", "Si", "Gd", "Gd", "Gd", "Gd", "Gd", "Gd", "Gd", "Gd", "Gd", "Gd", "Si", "Si", "Si", "Si", "Si", "Si", "Si", "Si", "Si", "Si", "Gd", "Gd", "Gd", "Gd", "Gd", "Gd", "Gd", "Gd", "Gd", "Gd", "Si", "Si", "Si", "Si", "Si", "Si", "Si", "Si", "Si", "Si", "Gd", "Gd", "Gd", "Gd", "Gd", "Gd", "Gd", "Gd", "Gd", "Gd"], "cartesian_positions_angstrom": [[0.419, 1.625, -17.507], [1.348, 8.61, -17.493], [-4.794, 12.068, -17.499], [-1.266, 13.819, -17.415], [-2.247, 6.834, -17.396], [-3.728, 14.228, -16.888], [1.51, 3.764, -16.885], [-1.044, 9.042, -16.808], [-4.577, 7.366, -16.806], [-1.988, 2.062, -16.784], [0.26, 6.322, -16.101], [3.794, 8.082, -15.972], [-5.879, 9.883, -15.898], [-2.382, 11.593, -15.833], [-3.356, 4.605, -15.656], [-6.403, 6.441, -14.753], [-5.502, 13.335, -14.739], [-0.237, 3.006, -14.644], [0.958, 9.48, -14.58], [-2.691, 8.163, -14.566], [-7.802, 9.225, -13.573], [-4.251, 10.795, -13.36], [-0.546, 11.631, -13.302], [-0.021, 6.407, -13.169], [-4.18, 6.169, -12.84], [-4.382, 15.318, -12.786], [-2.184, 2.462, -12.138], [-6.451, 10.772, -11.793], [-2.367, 11.03, -11.502], [2.052, 6.622, -11.411], [-2.041, 6.516, -11.358], [-6.433, 6.525, -11.346], [2.148, 8.998, -10.239], [2.13, 4.263, -10.151], [-2.186, 4.241, -10.037], [-2.126, 8.808, -10.021], [-6.453, 8.796, -9.975], [-2.271, 13.094, -9.867], [4.326, 8.789, -8.608], [0.09, 8.783, -8.522], [-0.006, 4.298, -8.504], [0.009, 13.069, -8.47], [-4.5, 13.119, -8.449], [-4.3, 8.753, -8.432], [0.004, 2.149, -6.95], [0.015, 6.547, -7.014], [0.006, 10.91, -6.926], [-4.358, 6.536, -6.959], [-4.373, 10.939, -6.925], [-4.403, 15.353, -7.0], [-6.555, 6.555, -5.408], [-6.555, 10.925, -5.408], [2.185, 6.555, -5.408], [-2.185, 2.185, -5.408], [-2.185, 6.555, -5.408], [-2.185, 10.925, -5.408], [-6.555, 8.74, -3.863], [2.185, 4.37, -3.863], [2.185, 8.74, -3.863], [-2.185, 4.37, -3.863], [-2.185, 8.74, -3.863], [-2.185, 13.11, -3.863], [-4.37, 4.37, -2.318], [-4.37, 8.74, -2.318], [-4.37, 13.11, -2.318], [0.0, 0.0, -2.318], [0.0, 4.37, -2.318], [0.0, 8.74, -2.318], [-4.37, 6.555, -0.772], [-4.37, 10.925, -0.772], [-4.37, 15.295, -0.772], [0.0, 2.185, -0.772], [0.0, 6.555, -0.772], [0.0, 10.925, -0.772], [-2.185, 2.185, 0.772], [-2.185, 6.555, 0.772], [-2.185, 10.925, 0.772], [-6.555, 6.555, 0.772], [-6.555, 10.925, 0.772], [2.185, 6.555, 0.772], [-2.185, 4.37, 2.318], [-2.185, 8.74, 2.318], [-2.185, 13.11, 2.318], [-6.555, 8.74, 2.318], [2.185, 4.37, 2.318], [2.185, 8.74, 2.318], [0.0, 0.0, 3.863], [0.0, 4.37, 3.863], [0.0, 8.74, 3.863], [-4.37, 4.37, 3.863], [-4.37, 8.74, 3.863], [-4.37, 13.11, 3.863], [0.0, 2.185, 5.408], [0.0, 6.555, 5.408], [0.0, 10.925, 5.408], [-4.37, 6.555, 5.408], [-4.37, 10.925, 5.408], [-4.37, 15.295, 5.408], [-6.549, 6.575, 7.012], [-6.555, 11.006, 6.879], [2.198, 6.678, 6.929], [-2.212, 2.243, 6.958], [-2.22, 6.643, 6.973], [-2.166, 10.913, 6.943], [2.16, 4.45, 8.347], [-1.937, 4.43, 8.428], [-1.908, 13.054, 8.471], [-2.209, 8.778, 8.601], [-6.537, 8.906, 8.557], [2.219, 8.831, 8.609], [-4.315, 12.93, 9.599], [0.026, 8.362, 10.072], [-4.303, 17.244, 10.12], [-4.406, 9.117, 10.199], [0.158, 3.196, 10.174], [-2.931, 3.683, 11.037], [-4.261, 14.904, 11.297], [-1.629, 12.681, 11.489], [0.319, 6.058, 11.522], [-4.811, 6.879, 11.616], [-4.699, 11.427, 11.953], [-2.303, 6.155, 12.192], [-0.782, 9.579, 12.265], [0.116, 1.154, 12.444], [-3.582, 9.009, 13.501], [2.504, 5.487, 13.527], [-1.042, 3.816, 13.565], [-7.14, 7.338, 13.594], [-0.295, 11.262, 14.243], [-0.602, 7.398, 14.572], [-6.677, 10.856, 14.633], [-4.124, 5.57, 14.638], [-3.192, 12.562, 14.754], [2.753, 9.1, 14.783], [-5.416, 8.313, 15.717], [0.696, 4.736, 15.707], [-4.59, 15.277, 15.717], [-2.005, 10.009, 15.813], [-2.748, 3.033, 15.805], [-3.023, 7.778, 16.309], [-5.644, 13.049, 16.31], [-2.148, 14.825, 16.323], [-0.346, 2.524, 16.346], [0.404, 9.563, 16.392], [-0.873, 12.233, 17.455], [-7.854, 8.731, 17.423], [-1.732, 5.25, 17.412], [-4.376, 10.499, 17.441], [1.72, 6.992, 17.396], [-1.331, 8.73, 18.581], [-3.93, 13.978, 18.549], [2.187, 10.468, 18.558], [-4.797, 6.989, 18.557], [1.32, 3.495, 18.563], [-2.603, 11.323, 19.667], [3.514, 7.814, 19.642], [-3.464, 4.328, 19.645], [-6.095, 9.569, 19.651], [0.022, 6.073, 19.64], [1.114, 8.25, 20.256], [-1.503, 13.51, 20.261], [0.243, 1.26, 20.253], [-2.38, 6.504, 20.26], [-5.003, 11.759, 20.262], [-0.173, 10.838, 21.336], [-7.166, 7.34, 21.337], [-1.052, 3.839, 21.333], [-3.67, 9.088, 21.341], [2.446, 5.591, 21.335], [-0.613, 7.337, 22.483], [-3.227, 12.586, 22.489], [2.878, 9.088, 22.477], [-4.103, 5.592, 22.493], [-6.733, 10.836, 22.487], [-1.939, 10.009, 23.568], [-4.563, 15.249, 23.561], [-2.828, 3.016, 23.571], [-5.432, 8.26, 23.565], [0.669, 4.758, 23.562], [0.451, 9.569, 24.171], [-2.155, 14.818, 24.172], [-0.431, 2.568, 24.162], [-3.024, 7.821, 24.173], [-5.651, 13.068, 24.151], [-0.882, 12.242, 25.274], [-7.868, 8.734, 25.24], [-1.756, 5.224, 25.294], [-4.349, 10.488, 25.262], [1.746, 6.991, 25.247], [-1.307, 8.751, 26.41], [-3.931, 13.98, 26.397], [2.131, 10.479, 26.404], [-4.788, 7.004, 26.402], [1.323, 3.482, 26.35]]}, "structure_relaxed_in_r2scan": {"lattice_angstrom": [[4.37, 8.74, 0.0], [-8.74, 8.74, 0.0], [-1.292, -2.545, 45.102]], "species": ["Si", "Si", "Si", "Si", "Si", "Si", "Si", "Si", "Si", "Si", "Gd", "Gd", "Gd", "Gd", "Gd", "Gd", "Gd", "Gd", "Gd", "Gd", "Sb", "Sb", "Sb", "Sb", "Sb", "Sb", "Al", "Al", "Al", "Al", "Al", "Al", "Sb", "Sb", "Sb", "Sb", "Sb", "Sb", "Al", "Al", "Al", "Al", "Al", "Al", "Sb", "Sb", "Sb", "Sb", "Sb", "Sb", "Al", "Al", "Al", "Al", "Al", "Al", "Sb", "Sb", "Sb", "Sb", "Sb", "Sb", "Al", "Al", "Al", "Al", "Al", "Al", "Sb", "Sb", "Sb", "Sb", "Sb", "Sb", "Al", "Al", "Al", "Al", "Al", "Al", "Sb", "Sb", "Sb", "Sb", "Sb", "Sb", "Al", "Al", "Al", "Al", "Al", "Al", "Sb", "Sb", "Sb", "Sb", "Sb", "Sb", "Al", "Al", "Al", "Al", "Al", "Al", "Sb", "Sb", "Sb", "Sb", "Sb", "Sb", "Al", "Al", "Al", "Al", "Gd", "Sb", "Sb", "Gd", "Sb", "Sb", "Sb", "Al", "Sb", "Sb", "Gd", "Gd", "Gd", "Gd", "Al", "Gd", "Gd", "Gd", "Gd", "Gd", "Si", "Si", "Si", "Si", "Si", "Si", "Si", "Si", "Si", "Si", "Gd", "Gd", "Gd", "Gd", "Gd", "Gd", "Gd", "Gd", "Gd", "Gd", "Si", "Si", "Si", "Si", "Si", "Si", "Si", "Si", "Si", "Si", "Gd", "Gd", "Gd", "Gd", "Gd", "Gd", "Gd", "Gd", "Gd", "Gd", "Si", "Si", "Si", "Si", "Si", "Si", "Si", "Si", "Si", "Si", "Gd", "Gd", "Gd", "Gd", "Gd", "Gd", "Gd", "Gd", "Gd", "Gd"], "cartesian_positions_angstrom": [[0.391, 1.668, -17.532], [1.357, 8.633, -17.544], [-4.811, 12.09, -17.5], [-1.295, 13.849, -17.429], [-2.254, 6.866, -17.43], [-3.754, 14.256, -16.905], [1.499, 3.789, -16.953], [-1.039, 9.063, -16.858], [-4.589, 7.381, -16.827], [-1.999, 2.079, -16.837], [0.25, 6.352, -16.16], [3.812, 8.143, -15.908], [-5.924, 9.918, -15.874], [-2.38, 11.609, -15.807], [-3.377, 4.602, -15.662], [-6.429, 6.464, -14.753], [-5.553, 13.358, -14.744], [-0.308, 3.175, -14.703], [1.015, 9.439, -14.599], [-2.657, 8.159, -14.579], [-7.939, 9.483, -13.551], [-4.27, 10.784, -13.333], [-0.531, 11.55, -13.306], [0.058, 6.398, -13.185], [-4.176, 6.176, -12.824], [-4.324, 15.159, -12.759], [-2.212, 2.542, -12.134], [-6.415, 10.699, -11.733], [-2.346, 11.032, -11.52], [2.126, 6.59, -11.429], [-2.004, 6.541, -11.397], [-6.416, 6.519, -11.339], [2.156, 8.989, -10.252], [2.107, 4.231, -10.138], [-2.18, 4.289, -10.018], [-2.126, 8.814, -10.021], [-6.451, 8.754, -9.918], [-2.254, 13.088, -9.862], [4.312, 8.776, -8.59], [0.095, 8.782, -8.532], [-0.007, 4.293, -8.486], [0.016, 13.079, -8.458], [-4.497, 13.096, -8.47], [-4.28, 8.743, -8.418], [-0.001, 2.141, -6.936], [0.014, 6.549, -7.003], [0.011, 10.908, -6.924], [-4.358, 6.535, -6.934], [-4.371, 10.935, -6.916], [-4.408, 15.327, -6.994], [-6.555, 6.555, -5.408], [-6.555, 10.925, -5.408], [2.185, 6.555, -5.408], [-2.185, 2.185, -5.408], [-2.185, 6.555, -5.408], [-2.185, 10.925, -5.408], [-6.555, 8.74, -3.863], [2.185, 4.37, -3.863], [2.185, 8.74, -3.863], [-2.185, 4.37, -3.863], [-2.185, 8.74, -3.863], [-2.185, 13.11, -3.863], [-4.37, 4.37, -2.318], [-4.37, 8.74, -2.318], [-4.37, 13.11, -2.318], [0.0, 0.0, -2.318], [0.0, 4.37, -2.318], [0.0, 8.74, -2.318], [-4.37, 6.555, -0.772], [-4.37, 10.925, -0.772], [-4.37, 15.295, -0.772], [0.0, 2.185, -0.772], [0.0, 6.555, -0.772], [0.0, 10.925, -0.772], [-2.185, 2.185, 0.772], [-2.185, 6.555, 0.772], [-2.185, 10.925, 0.772], [-6.555, 6.555, 0.772], [-6.555, 10.925, 0.772], [2.185, 6.555, 0.772], [-2.185, 4.37, 2.318], [-2.185, 8.74, 2.318], [-2.185, 13.11, 2.318], [-6.555, 8.74, 2.318], [2.185, 4.37, 2.318], [2.185, 8.74, 2.318], [0.0, 0.0, 3.863], [0.0, 4.37, 3.863], [0.0, 8.74, 3.863], [-4.37, 4.37, 3.863], [-4.37, 8.74, 3.863], [-4.37, 13.11, 3.863], [0.0, 2.185, 5.408], [0.0, 6.555, 5.408], [0.0, 10.925, 5.408], [-4.37, 6.555, 5.408], [-4.37, 10.925, 5.408], [-4.37, 15.295, 5.408], [-6.554, 6.564, 7.006], [-6.551, 10.966, 6.874], [2.201, 6.662, 6.917], [-2.204, 2.224, 6.963], [-2.216, 6.606, 6.973], [-2.165, 10.9, 6.941], [2.166, 4.428, 8.295], [-1.888, 4.401, 8.438], [-1.955, 13.046, 8.458], [-2.192, 8.749, 8.566], [-6.476, 8.877, 8.539], [2.235, 8.796, 8.579], [-4.372, 12.928, 9.638], [0.041, 8.371, 10.049], [-4.267, 17.279, 10.087], [-4.35, 9.094, 10.223], [0.237, 3.27, 10.249], [-2.909, 3.67, 11.04], [-4.283, 14.946, 11.261], [-1.673, 12.682, 11.476], [0.316, 6.118, 11.572], [-4.82, 6.843, 11.581], [-4.718, 11.409, 11.969], [-2.315, 6.155, 12.254], [-0.751, 9.615, 12.235], [0.122, 1.142, 12.431], [-3.569, 8.984, 13.48], [2.532, 5.43, 13.515], [-1.042, 3.812, 13.579], [-7.128, 7.339, 13.578], [-0.333, 11.244, 14.295], [-0.622, 7.427, 14.594], [-6.67, 10.852, 14.62], [-4.158, 5.548, 14.637], [-3.175, 12.576, 14.754], [2.71, 9.094, 14.735], [-5.428, 8.309, 15.736], [0.684, 4.744, 15.716], [-4.588, 15.278, 15.72], [-2.013, 9.992, 15.848], [-2.782, 3.043, 15.83], [-3.042, 7.762, 16.327], [-5.645, 13.064, 16.323], [-2.17, 14.856, 16.345], [-0.383, 2.519, 16.335], [0.395, 9.561, 16.414], [-0.898, 12.266, 17.486], [-7.876, 8.743, 17.442], [-1.747, 5.251, 17.441], [-4.393, 10.512, 17.471], [1.709, 6.992, 17.426], [-1.349, 8.734, 18.609], [-3.954, 13.997, 18.59], [2.172, 10.483, 18.59], [-4.824, 7.005, 18.594], [1.297, 3.504, 18.583], [-2.617, 11.327, 19.716], [3.506, 7.821, 19.692], [-3.481, 4.329, 19.702], [-6.109, 9.575, 19.706], [0.009, 6.071, 19.695], [1.102, 8.256, 20.287], [-1.519, 13.517, 20.299], [0.23, 1.267, 20.293], [-2.392, 6.502, 20.297], [-5.02, 11.762, 20.301], [-0.183, 10.838, 21.404], [-7.169, 7.341, 21.406], [-1.062, 3.839, 21.404], [-3.676, 9.088, 21.407], [2.441, 5.594, 21.4], [-0.622, 7.335, 22.545], [-3.233, 12.587, 22.552], [2.875, 9.089, 22.538], [-4.112, 5.593, 22.558], [-6.744, 10.835, 22.552], [-1.961, 10.01, 23.661], [-4.571, 15.253, 23.655], [-2.845, 3.021, 23.659], [-5.443, 8.261, 23.663], [0.662, 4.756, 23.653], [0.434, 9.572, 24.245], [-2.165, 14.82, 24.263], [-0.442, 2.573, 24.242], [-3.041, 7.828, 24.257], [-5.663, 13.068, 24.244], [-0.908, 12.248, 25.385], [-7.882, 8.736, 25.345], [-1.77, 5.233, 25.38], [-4.373, 10.49, 25.374], [1.737, 7.009, 25.327], [-1.321, 8.751, 26.513], [-3.942, 13.988, 26.514], [2.109, 10.479, 26.488], [-4.796, 7.002, 26.522], [1.324, 3.487, 26.449]]}}], "notes_on_the_results": {"notes": ["in cell 1 the two interfaces together are rich in the semiconductor's anions, as the search could choose among a face's endings and add atoms; a real contact with fewer to draw on could have another barrier", "in its cell the two crystals have mixed, so the interface isn't abrupt: the barrier there is that of the mixed layer found, and not of the contact's own crystal and face, and the interface energy includes the heat of that reaction, as far as this thin cell and short search let it go", "the search could add or remove atoms at the chemical potentials given, as if from a reservoir, and the interface energy includes what that gained; had the two crystals been their only source, with pure elements left over, the same cells would give 1.09 J/m², or less if those elements reacted in turn"]}, "run_times": ["structure search with the learned potential PET-MAD (194 atoms): 1,062 s on 16 vCPUs (AMD EPYC).", "r²SCAN relaxation in our DFT code (194 atoms): 2,176 s on 60 vCPUs (Intel Xeon).", "r²SCAN single point in our DFT code (194 atoms): 316 s on 60 vCPUs (AMD EPYC)."]}